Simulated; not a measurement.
{"formula": "Ba2H3F", "space_group": "Pmc2_1", "property": "refractive index and optical absorption", "method": {"name": "r²SCAN by independent particles, moved to HSE06's gap, without excitons, local fields, phonons or spin–orbit coupling", "program": "dft", "known_error": "In our tests on 54 crystals with direct gaps over 1.2 eV, it missed the refractive index measured below the gap by 3% on average, while Abbe numbers were about a quarter too high, and absorption near the edge was often only half the measured."}, "notes": ["The onsets rest on HSE06's gap, which is too narrow in such halides, and leave out excitons, which lower a real edge and so take back part of that error. In our tests on five, that gap lay from 1.5 eV under the measured edge of absorption to 0.3 above it.", "Coordinates of k are in the reciprocal axes of the conventional cell.", "The remaining notes are on the crystal's structure and ground state.", "The gap in r²SCAN is typically 20 to 30% too narrow, by our tests."], "values": {"refractive_index_at_long_wavelengths": 1.84, "electronic_permittivity": 3.39, "refractive_index_at_589_nm": 1.89, "refractive_index_at_589_nm_by_polarisation": {"along a": 1.87, "along b": 1.91, "along c": 1.89}, "birefringence_at_long_wavelengths": 0.032, "birefringence_at_589_nm": 0.038, "abbe_number": 24, "onset_of_direct_absorption_at_1_per_μm_eV": 4.81, "onset_above_band_gap_eV": 0.14, "onset_of_direct_absorption_at_10_per_μm_eV": 4.96, "direct_absorption_at_589_nm_per_μm": 0, "efficiency_of_an_ideal_solar_cell_0.5_μm_thick_by_direct_absorption_percent": 0.0}, "structure": {"cell": {"a": 4.058, "b": 7.889, "c": 6.715}, "sites": [["Ba", "2a", 0, 0.1286, 0], ["Ba", "2b", 0.5, 0.3647, 0.4908], ["H", "2a", 0, 0.1828, 0.3846], ["H", "2a", 0, 0.4256, 0.7796], ["H", "2b", 0.5, 0.318, 0.1013], ["F", "2b", 0.5, 0.0768, 0.7117]], "relaxed_in": "r²SCAN", "starting_structure": "a calculated one from the Alexandria database"}, "ground_state": {"method": "r²SCAN", "program": "dft", "energy_above_hull_meV_per_atom": 19, "magnetic_order": "none"}, "notes_on_the_results": {"notes": ["Every transition is moved up by 0.64 eV, which makes the least direct gap 4.81 eV, as in HSE06. The band gap in HSE06 is 4.68 eV, and without phonons nothing is absorbed between the two.", "The transition across r²SCAN's least direct gap, at a point near k = (0, 0.5, 0.33), is weak: its Kane energy 2|p|²/m is 0.83 eV, as a mean over polarisations (0.00 along a, 2.5 along b and 0.00 along c). The first transition at that point whose mean Kane energy is 1 eV or more lies 0.18 eV higher.", "Some polarisation reaches 1 per μm at 4.81 eV, and at 5.00 eV all of them do, a spread of 0.19 eV. By axis, it is first reached at 5.00 eV along a, 4.81 eV along b and 4.89 eV along c.", "Up to 12 eV, the mean ε₂, smoothed by 0.1 eV, has peaks of 4.7 at 5.8 eV, 4.2 at 6.7 eV and 3.0 at 9.1 eV."]}, "run_times": {"this_property": ["HSE06 single point with band energies (12 atoms, 45 k-points, bands at 14 k-points): 15 s on 16 vCPUs (Intel Xeon).", "r²SCAN single point with independent-particle optics (12 atoms, 90 k-points, 45-point k-mesh for the optics, 94 bands, k·p interpolation between the k-points): 55 s on 4 vCPUs (Intel Xeon).", "r²SCAN single point with independent-particle optics (12 atoms, 90 k-points, 1 k-point for the optics, 44 empty bands): 29 s on 4 vCPUs (Intel Xeon).", "Together these used 9.6 vCPU-minutes."]}}